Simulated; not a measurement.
{"formula": "OsS2", "space_group": "Pa-3", "property": "electric field gradients and quadrupole couplings", "method": {"name": "r²SCAN", "program": "dft", "known_error": "These runs use's own PAW data, which differ from the ground state's."}, "notes": ["The gradients are for atoms at rest. Vzz is the tensor's principal value of largest size. A coupling is the size of eQVzz/h, for the isotope's tabulated quadrupole moment Q (Stone, IAEA, INDC(NDS)-0833, 2021).", "Spin–orbit coupling is left out, which can move the gradients at and beside Os. In our tests it moved some heavy elements' by next to nothing, and Bi's in Bi₂Se₃ by over half.", "We haven't compared a gradient at Os with measurement, so the known error doesn't cover it.", "The remaining notes are on the crystal's structure and ground state.", "The ground state's two gaps alone don't show whether spin–orbit coupling has inverted the bands."], "caution": "The crystal's structure or ground state is in some doubt; see the notes after the results.", "values": {"sites": {"Os": {"Vzz_1e21_V_per_m2": -7.82, "asymmetry": 0.0, "Vzz_axis": "along ⟨111⟩", "isotope": "189Os", "quadrupole_coupling_size_MHz": 163, "highest_NQR_line_MHz": 81.3}, "S": {"Vzz_1e21_V_per_m2": 13.1, "asymmetry": 0.0, "isotope": "33S", "quadrupole_coupling_size_MHz": 22.0, "highest_NQR_line_MHz": 11.0}}}, "structure": {"cell": {"a": 5.639}, "sites": [["Os", "4a", 0, 0, 0], ["S", "8c", 0.385, 0.385, 0.385]], "relaxed_in": "r²SCAN", "starting_structure": "a measured one from the Crystallography Open Database"}, "ground_state": {"method": "r²SCAN", "program": "dft", "energy_above_hull_meV_per_atom": 0, "magnetic_order": "none"}, "notes_on_the_results": {"notes": ["Among the atoms of Os, Vzz lies along 4 different directions.", "By Löwdin's projections in the DFT code, Os's d orbitals hold 7.13 electrons, and dxy + dx²−y² − (dxz + dyz)/2 − dz² is −0.23, with z along the axis of Vzz. These counts move charge from anions to cations, so they compare only between sites with like neighbours, and to about 0.03 electron. A positive imbalance makes Vzz more positive, but uneven p orbitals, which aren't counted, often outweigh it.", "The remaining notes are on the crystal's structure and ground state.", "Learned potentials relaxed some other structures of this formula and put them higher, and DFT didn't calculate them, so one may still be lower.", "In r²SCAN, a gap as narrow as this crystal's is often half the real one, or less."]}, "run_times": {"this_property": ["r²SCAN single point with electric field gradients (12 atoms, 250 k-points): 15 s on 4 vCPUs (Intel Xeon).", "r²SCAN single point (12 atoms, 250 k-points): 7 s on 4 vCPUs (AMD EPYC).", "Together these used 88 vCPU-seconds."]}}